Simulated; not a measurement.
{"material": "ZrGe₂ on 3C-SiC(110)", "family": "contacts to silicon carbide", "design": {"semiconductor": "3C-SiC", "face": "(110)", "contact": "ZrGe2"}, "name": "ZrGe₂ on 3C-SiC(110)", "semiconductor": "3C-SiC", "semiconductor_face": "(110)", "contact": "ZrGe2", "contact_structure": "C49", "contact_space_group": "Cmcm", "spin": "none, so any magnetic order is left out", "terminating_element": null, "segregated_element": null, "method": "Periodic cells of alternating semiconductor and contact, each with two interfaces and its own orientation of the contact, which takes the strain. The learned potential PET-MAD chose each cell's endings and arrangement. Our DFT code then relaxed all but the semiconductor's middle in r²SCAN (PAW, 480 eV). A barrier joins r²SCAN's Fermi level to the bulk's HSE06 band edges through the electrostatic potential in that middle, with spin–orbit coupling in the valence edge. It and the interface energy are means of the cell's two interfaces. The interface energy is against the bulk semiconductor and the strained contact, whose strain energy is the learned potential's, at the chemical potentials given, which are in the middle of any range that is left free, and against the pure element for any added atoms. That with no reservoir has each cell at the potentials that favour it least, of those that the two crystals allow. A relaxation has settled once its forces are under 0.12 eV/Å and the next step promises under 0.03 eV, or once they are under 0.35 eV/Å and two steps have gained under 0.03 eV.", "check_against_measurements": {"summary": "This method failed its comparison with measurements on such contacts. Against 8 published barriers of cleanly laid or reacted contacts on bare 6H-SiC, it was 0.39 eV off (root mean square), and 0.18 eV too high on average. Seven more, on oxygen-covered 3C-SiC, were 0.71 eV too low. Over all 15, the difference between two contacts was 0.51 eV off, which is worse than the 0.41 eV of predicting none, and had the right sign in only 12 of 23 pairs that differ by 0.2 eV or more. Most compounds, and interface energies, are unchecked. The calculated gaps are 0.11 to 0.14 eV under the measured ones in Hara's thesis (Kyoto University). So these values are this method's, and aren't known to be a real contact's.", "properties": {}}, "notes": ["with one cell, the barrier is that of the arrangement found, and another search could give a different one", "every interface is clean and at 0 K; the search lets the outer 3 to 4 Å of each crystal mix, which for a reactive metal can take up most or all of the contact, as that may be only 11 Å thick", "the search is short and can miss the lowest arrangement, and the barriers have no image lowering or band bending", "the k-mesh is shifted to leave out the zone's centre, so states at a band's very edge aren't sampled; a negative barrier means that the Fermi level lies in the band, and its size is rough", "VASP supplied the band edges' small steps from the k-mesh to the true extrema, and the spin–orbit shift"], "electron_barrier_eV": 0.69, "hole_barrier_eV": 1.53, "hse06_band_gap_eV": 2.22, "interface_energy_J_per_m2": 2.19, "interface_energy_with_no_reservoir_J_per_m2": 2.74, "values_are": "means over the cells", "cells_without_a_result": 0, "barrier_standard_error_eV": 0.27, "barrier_standard_error_is": "from the 0.27 eV by which such a contact's cells usually scatter", "chemical_potentials_against_the_elements_eV": {"Si": -0.36, "C": -0.36, "Zr": -0.94, "Ge": -0.47}, "cells": [{"contact_face": "(021)", "contact_strains_percent": [6.5, -2.8], "area_angstrom2": 67.0, "formula": "C59Ge25Si60Zr17", "electron_barrier_eV": 0.69, "hole_barrier_eV": 1.53, "interface_energy_J_per_m2": 2.19, "k_mesh": [4, 4, 1], "largest_force_eV_per_angstrom": 0.127, "relaxation_settled": true, "thickest_mixed_layer_angstrom": 0.0, "contact_atoms": 42, "contact_atoms_over_3.6_angstrom_from_the_semiconductors": 25, "structure_from_the_learned_potential": {"lattice_angstrom": [[-6.157, 4.354, 0.0], [-3.079, -8.707, 0.0], [0.57, 2.723, 31.163]], "species": ["Ge", "Ge", "Ge", "Ge", "Ge", "Ge", "Ge", "Zr", "Zr", "Ge", "Zr", "Zr", "Zr", "Si", "C", "C", "C", "C", "C", "Si", "Si", "Si", "Si", "Si", "Si", "C", "Si", "Si", "C", "Si", "C", "C", "C", "Si", "C", "Si", "C", "Si", "C", "Si", "C", "Si", "C", "Si", "C", "Si", "C", "Si", "C", "Si", "C", "Si", "C", "Si", "C", "Si", "C", "Si", "C", "Si", "C", "Si", "C", "Si", "C", "Si", "C", "Si", "C", "Si", "C", "Si", "C", "Si", "C", "Si", "C", "Si", "C", "Si", "C", "Si", "C", "Si", "C", "Si", "C", "Si", "C", "Si", "C", "Si", "C", "Si", "C", "Si", "C", "Si", "C", "Si", "C", "Si", "C", "Si", "C", "Si", "C", "Si", "C", "Si", "C", "Si", "C", "C", "Si", "C", "C", "C", "Si", "Si", "Si", "Si", "C", "Si", "Si", "Si", "C", "Si", "C", "C", "C", "Si", "Ge", "Zr", "Zr", "Zr", "Zr", "Ge", "Ge", "Ge", "Ge", "Ge", "Ge", "Ge", "Ge", "Zr", "Zr", "Zr", "Zr", "Ge", "Ge", "Ge", "Ge", "Ge", "Ge", "Ge", "Ge", "Zr", "Zr", "Zr", "Zr"], "cartesian_positions_angstrom": [[-5.402, -4.101, -13.126], [-2.514, -6.306, -12.832], [-3.537, -1.119, -12.708], [-6.507, 1.033, -12.394], [-5.281, 3.151, -11.741], [-2.292, 0.962, -11.706], [-6.49, -2.612, -11.319], [-1.744, -1.546, -10.722], [-5.898, -5.381, -10.611], [-4.116, -3.165, -10.497], [-4.726, -0.15, -10.434], [-1.837, -4.736, -10.428], [-3.001, -7.662, -10.333], [-4.68, 2.252, -8.563], [-6.249, 3.348, -8.566], [-6.146, -1.04, -8.538], [-3.111, -1.047, -8.525], [-2.987, -5.514, -8.498], [-6.161, -5.411, -8.448], [-4.606, -2.14, -8.393], [-4.591, -6.467, -8.386], [-7.606, -2.175, -8.328], [-1.577, -2.117, -8.283], [-3.094, 0.037, -6.997], [-0.027, 0.001, -6.98], [-4.633, 1.129, -6.972], [-3.066, -4.396, -6.964], [-6.14, 0.017, -6.972], [-4.609, -3.302, -6.922], [-6.149, -4.387, -6.924], [-4.628, -7.607, -6.905], [-7.674, -3.313, -6.875], [-1.548, -3.294, -6.88], [-4.609, -2.175, -5.389], [-6.154, -5.45, -5.374], [-4.624, 2.182, -5.4], [-6.149, -1.083, -5.411], [-1.546, -2.163, -5.367], [-3.077, -5.45, -5.394], [-4.62, -6.532, -5.369], [-3.085, -1.069, -5.417], [-7.689, -2.175, -5.37], [-6.162, 3.274, -5.407], [-3.079, 0.0, -3.848], [-4.618, -3.265, -3.848], [-6.157, -4.354, -3.848], [-4.618, 1.088, -3.848], [0.0, 0.0, -3.848], [-1.539, -3.265, -3.848], [-3.079, -4.354, -3.848], [-1.539, 1.088, -3.848], [-6.157, 0.0, -3.848], [-7.696, -3.265, -3.848], [-4.618, -6.531, -2.309], [-3.079, -1.088, -2.309], [-4.618, -2.177, -2.309], [-6.157, -5.442, -2.309], [-7.696, -2.177, -2.309], [-6.157, 3.265, -2.309], [-1.539, -2.177, -2.309], [-3.079, -5.442, -2.309], [-4.618, 2.177, -2.309], [-6.157, -1.088, -2.309], [-3.079, -4.354, -0.77], [-1.539, 1.088, -0.77], [-3.079, 0.0, -0.77], [-4.618, -3.265, -0.77], [-6.157, 0.0, -0.77], [-7.696, -3.265, -0.77], [0.0, 0.0, -0.77], [-1.539, -3.265, -0.77], [-6.157, -4.354, -0.77], [-4.618, 1.088, -0.77], [-1.539, -2.177, 0.77], [-3.079, -5.442, 0.77], [-4.618, -6.531, 0.77], [-3.079, -1.088, 0.77], [-4.618, 2.177, 0.77], [-6.157, -1.088, 0.77], [-7.696, -2.177, 0.77], [-6.157, 3.265, 0.77], [-4.618, -2.177, 0.77], [-6.157, -5.442, 0.77], [0.0, 0.0, 2.309], [-1.539, -3.265, 2.309], [-3.079, -4.354, 2.309], [-1.539, 1.088, 2.309], [-6.157, -4.354, 2.309], [-4.618, 1.088, 2.309], [-6.157, 0.0, 2.309], [-7.696, -3.265, 2.309], [-3.079, 0.0, 2.309], [-4.618, -3.265, 2.309], [-7.696, -2.177, 3.848], [-6.157, 3.265, 3.848], [-1.539, -2.177, 3.848], [-3.079, -5.442, 3.848], [-4.618, -2.177, 3.848], [-6.157, -5.442, 3.848], [-4.618, 2.177, 3.848], [-6.157, -1.088, 3.848], [-4.618, -6.531, 3.848], [-3.079, -1.088, 3.848], [-6.147, 0.003, 5.376], [-7.701, -3.283, 5.397], [-0.013, -0.009, 5.418], [-1.534, -3.272, 5.368], [-3.078, 0.017, 5.386], [-4.614, -3.274, 5.388], [-6.158, -4.358, 5.385], [-4.622, 1.107, 5.401], [-3.074, -4.363, 5.375], [-1.534, 1.103, 5.41], [-6.156, -1.112, 6.884], [-1.581, -2.218, 6.926], [-3.033, -5.448, 6.918], [-3.095, -1.093, 6.913], [-6.154, -5.445, 6.935], [-4.604, -2.185, 6.937], [-4.651, 2.193, 6.97], [-4.604, -6.518, 6.972], [-7.68, -2.218, 6.964], [-6.196, 3.272, 7.01], [-2.734, -4.172, 8.294], [-6.085, -4.267, 8.412], [-3.184, 0.026, 8.415], [-4.73, 1.092, 8.452], [-6.173, -0.076, 8.445], [-4.505, -3.235, 8.466], [-1.609, 1.091, 8.508], [-7.639, -3.214, 8.563], [-9.201, -4.306, 8.616], [-5.445, -6.23, 9.915], [-7.266, -1.572, 10.429], [-4.053, -3.688, 10.592], [-5.051, 1.799, 10.644], [-1.915, -0.224, 10.794], [-4.641, -1.036, 11.421], [-6.778, -4.31, 11.498], [-3.582, -6.488, 11.544], [-1.521, -3.214, 11.493], [-6.574, 3.051, 12.744], [-3.561, 0.843, 12.774], [-7.711, -2.538, 13.133], [-4.74, -4.743, 13.102], [-6.243, -0.058, 13.757], [-3.17, -2.238, 13.76], [-4.201, -7.566, 14.102], [-7.314, -5.36, 14.114], [-2.691, -5.037, 14.764], [-5.758, -2.808, 14.799], [-0.788, -2.02, 15.161], [-3.856, 0.164, 15.191], [-8.829, -4.259, 16.175], [-5.723, -6.369, 16.058], [-6.858, -1.032, 16.489], [-3.723, -3.281, 16.436], [-5.39, 1.399, 17.201], [-2.204, -0.818, 17.202], [-3.294, -6.106, 17.361], [-6.357, -3.912, 17.362]]}, "structure_relaxed_in_r2scan": {"lattice_angstrom": [[-6.157, 4.354, 0.0], [-3.079, -8.707, 0.0], [0.57, 2.598, 31.17]], "species": ["Ge", "Ge", "Ge", "Ge", "Ge", "Ge", "Ge", "Zr", "Zr", "Ge", "Zr", "Zr", "Zr", "Si", "C", "C", "C", "C", "C", "Si", "Si", "Si", "Si", "Si", "Si", "C", "Si", "Si", "C", "Si", "C", "C", "C", "Si", "C", "Si", "C", "Si", "C", "Si", "C", "Si", "C", "Si", "C", "Si", "C", "Si", "C", "Si", "C", "Si", "C", "Si", "C", "Si", "C", "Si", "C", "Si", "C", "Si", "C", "Si", "C", "Si", "C", "Si", "C", "Si", "C", "Si", "C", "Si", "C", "Si", "C", "Si", "C", "Si", "C", "Si", "C", "Si", "C", "Si", "C", "Si", "C", "Si", "C", "Si", "C", "Si", "C", "Si", "C", "Si", "C", "Si", "C", "Si", "C", "Si", "C", "Si", "C", "Si", "C", "Si", "C", "Si", "C", "C", "Si", "C", "C", "C", "Si", "Si", "Si", "Si", "C", "Si", "Si", "Si", "C", "Si", "C", "C", "C", "Si", "Ge", "Zr", "Zr", "Zr", "Zr", "Ge", "Ge", "Ge", "Ge", "Ge", "Ge", "Ge", "Ge", "Zr", "Zr", "Zr", "Zr", "Ge", "Ge", "Ge", "Ge", "Ge", "Ge", "Ge", "Ge", "Zr", "Zr", "Zr", "Zr"], "cartesian_positions_angstrom": [[-5.518, -4.002, -13.127], [-2.597, -6.182, -12.8], [-3.552, -0.973, -12.703], [-6.576, 1.138, -12.44], [-5.315, 3.211, -11.723], [-2.313, 1.058, -11.668], [-6.543, -2.465, -11.317], [-1.78, -1.476, -10.699], [-5.933, -5.28, -10.593], [-4.173, -3.065, -10.534], [-4.788, -0.017, -10.454], [-1.916, -4.617, -10.429], [-3.03, -7.598, -10.323], [-4.692, 2.217, -8.571], [-6.24, 3.353, -8.559], [-6.135, -1.027, -8.536], [-3.101, -1.028, -8.503], [-2.978, -5.557, -8.528], [-6.168, -5.426, -8.44], [-4.593, -2.118, -8.4], [-4.609, -6.467, -8.377], [-7.578, -2.162, -8.32], [-1.578, -2.145, -8.313], [-3.09, 0.043, -6.982], [-0.025, 0.002, -6.982], [-4.632, 1.127, -6.95], [-3.065, -4.404, -6.967], [-6.136, 0.019, -6.955], [-4.606, -3.3, -6.935], [-6.146, -4.381, -6.92], [-4.625, -7.602, -6.904], [-7.669, -3.31, -6.882], [-1.547, -3.304, -6.885], [-4.606, -2.178, -5.391], [-6.152, -5.446, -5.372], [-4.624, 2.186, -5.397], [-6.149, -1.089, -5.405], [-1.544, -2.166, -5.373], [-3.077, -5.453, -5.396], [-4.622, -6.529, -5.37], [-3.082, -1.073, -5.41], [-7.687, -2.178, -5.372], [-6.163, 3.275, -5.404], [-3.079, 0.0, -3.848], [-4.618, -3.265, -3.848], [-6.157, -4.354, -3.848], [-4.618, 1.088, -3.848], [0.0, 0.0, -3.848], [-1.539, -3.265, -3.848], [-3.079, -4.354, -3.848], [-1.539, 1.088, -3.848], [-6.157, 0.0, -3.848], [-7.696, -3.265, -3.848], [-4.618, -6.531, -2.309], [-3.079, -1.088, -2.309], [-4.618, -2.177, -2.309], [-6.157, -5.442, -2.309], [-7.696, -2.177, -2.309], [-6.157, 3.265, -2.309], [-1.539, -2.177, -2.309], [-3.079, -5.442, -2.309], [-4.618, 2.177, -2.309], [-6.157, -1.088, -2.309], [-3.079, -4.354, -0.77], [-1.539, 1.088, -0.77], [-3.079, 0.0, -0.77], [-4.618, -3.265, -0.77], [-6.157, 0.0, -0.77], [-7.696, -3.265, -0.77], [0.0, 0.0, -0.77], [-1.539, -3.265, -0.77], [-6.157, -4.354, -0.77], [-4.618, 1.088, -0.77], [-1.539, -2.177, 0.77], [-3.079, -5.442, 0.77], [-4.618, -6.531, 0.77], [-3.079, -1.088, 0.77], [-4.618, 2.177, 0.77], [-6.157, -1.088, 0.77], [-7.696, -2.177, 0.77], [-6.157, 3.265, 0.77], [-4.618, -2.177, 0.77], [-6.157, -5.442, 0.77], [0.0, 0.0, 2.309], [-1.539, -3.265, 2.309], [-3.079, -4.354, 2.309], [-1.539, 1.088, 2.309], [-6.157, -4.354, 2.309], [-4.618, 1.088, 2.309], [-6.157, 0.0, 2.309], [-7.696, -3.265, 2.309], [-3.079, 0.0, 2.309], [-4.618, -3.265, 2.309], [-7.696, -2.177, 3.848], [-6.157, 3.265, 3.848], [-1.539, -2.177, 3.848], [-3.079, -5.442, 3.848], [-4.618, -2.177, 3.848], [-6.157, -5.442, 3.848], [-4.618, 2.177, 3.848], [-6.157, -1.088, 3.848], [-4.618, -6.531, 3.848], [-3.079, -1.088, 3.848], [-6.147, 0.007, 5.374], [-7.696, -3.284, 5.39], [-0.01, -0.006, 5.412], [-1.535, -3.267, 5.372], [-3.076, 0.02, 5.39], [-4.613, -3.268, 5.387], [-6.154, -4.357, 5.383], [-4.619, 1.109, 5.4], [-3.075, -4.362, 5.375], [-1.532, 1.102, 5.411], [-6.156, -1.104, 6.892], [-1.574, -2.199, 6.923], [-3.029, -5.453, 6.917], [-3.093, -1.083, 6.924], [-6.147, -5.442, 6.938], [-4.597, -2.175, 6.932], [-4.645, 2.197, 6.962], [-4.601, -6.525, 6.973], [-7.675, -2.216, 6.945], [-6.187, 3.279, 7.001], [-2.739, -4.215, 8.315], [-6.064, -4.254, 8.412], [-3.205, 0.005, 8.461], [-4.753, 1.099, 8.457], [-6.232, -0.027, 8.431], [-4.476, -3.229, 8.445], [-1.624, 1.091, 8.523], [-7.622, -3.21, 8.539], [-9.175, -4.317, 8.608], [-5.486, -6.225, 9.908], [-7.331, -1.592, 10.372], [-4.099, -3.651, 10.575], [-5.088, 1.815, 10.634], [-1.807, -0.148, 10.732], [-4.761, -1.108, 11.552], [-6.832, -4.33, 11.474], [-3.626, -6.414, 11.548], [-1.574, -3.194, 11.515], [-6.624, 2.993, 12.786], [-3.57, 0.818, 12.714], [-7.741, -2.549, 13.118], [-4.77, -4.714, 13.108], [-6.277, -0.048, 13.76], [-3.211, -2.215, 13.762], [-4.235, -7.577, 14.086], [-7.33, -5.406, 14.1], [-2.744, -5.06, 14.796], [-5.827, -2.832, 14.813], [-0.87, -2.058, 15.222], [-3.888, 0.194, 15.167], [-8.851, -4.293, 16.164], [-5.729, -6.382, 16.06], [-6.915, -1.023, 16.46], [-3.781, -3.306, 16.449], [-5.397, 1.372, 17.208], [-2.296, -0.818, 17.241], [-3.31, -6.167, 17.414], [-6.385, -3.96, 17.381]]}}], "notes_on_the_results": {"notes": ["the search could add or remove atoms at the chemical potentials given, as if from a reservoir, and the interface energy includes what that gained; had the two crystals been their only source, with pure elements left over, the same cells would give 2.74 J/m², or less if those elements reacted in turn"]}, "run_times": ["structure search with the learned potential PET-MAD (161 atoms): 987 s on 16 vCPUs (Intel Xeon).", "r²SCAN relaxation in our DFT code (161 atoms): 126 s on 16 vCPUs (AMD EPYC).", "r²SCAN single point in our DFT code (161 atoms): 295 s on 16 vCPUs (AMD EPYC)."]}